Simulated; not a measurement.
{"formula": "Fe2MnGe", "space_group": "Fm-3m", "property": "optical response and colour of a metal", "method": {"name": "r²SCAN", "program": "dft", "known_error": "In our tests on 21 metals, its reflectance near 633 nm missed the measured one by 4 percentage points in the median, but by 19 to 28 in copper, TiN and AuAl₂, and in an earlier test by 38 in VN."}, "notes": ["The spectrum is that of independent particles, without local fields or spin–orbit coupling. The free electrons' damping isn't calculated, but taken as 0.1 eV. The transitions between bands are smeared by 0.1 eV, and their lifetimes, which would smooth peaks and dips, are left out.", "A reflectance is a flat surface's at normal incidence, and the colour is that of its mirror reflection in daylight. They and ε are means over polarisations. The film is free-standing and has that mean ε, and the sunlight is AM1.5G. The sphere is far smaller than the wavelength, and a value for a range is a mean over photon energy.", "These are the figures of the magnetic order that is given, and can change much with that order. The plasma energy and colour can be far off if the moments are false. Its magnetic order, with its orbitals, has less symmetry than the structure, and so adds to any difference between polarisations. Domains, or warmth, would average that part out.", "The lowest plasmon is taken as the first energy at which ε₁ rises through zero with an ε₂ under 2, or under 5 if that zero is sharp. The strongest peak of energy loss can lie far higher. Over 8 eV ε₁ often grazes zero, so the plasmon can be many eV wide, and another zero could have counted. Its energy hasn't been tested against measurement.", "The remaining notes are on the crystal's structure and ground state.", "r²SCAN puts the magnetic metals Cr, Fe and Co too low in energy beside many of their compounds, so one that has been made can seem unstable, most of all where that element is among its competing phases.", "r²SCAN can give a metal moments that are too large, or that the real one lacks, and can choose the wrong order."], "caution": "The crystal's structure or ground state is in some doubt; see the notes after the results.", "structure": {"cell": {"a": 5.791}, "sites": [["Fe", "8c", 0.25, 0.25, 0.25], ["Mn", "4a", 0, 0, 0], ["Ge", "4b", 0.5, 0.5, 0.5]], "relaxed_in": "r²SCAN", "starting_structure": "a calculated one from the Open Quantum Materials Database"}, "values": {"unscreened_plasma_energy_of_free_electrons_eV": 2.83, "polarisation_of_plasmon_and_onset": "in the direction in which the crystal conducts best", "lowest_plasmon_eV": 20.92, "interband_onset_eV": null, "reflectance_percent": {"450 nm": 51, "550 nm": 53, "633 nm": 58, "650 nm": 58}, "permittivity_at_633_nm": {"ε1": 0.28, "ε2": 26}, "interband_ε2": {"0.5 eV": 52, "0.75 eV": 42, "1 eV": 39, "1.25 eV": 36, "1.5 eV": 29, "2 eV": 24, "3 eV": 14, "5 eV": 9.6}, "colour_CIELAB": {"L*": 79, "a*": 0, "b*": 3, "C*": 3}, "sunlight_absorbed_by_an_opaque_piece_percent": 43, "daylight_through_a_10_nm_film_percent": 21, "width_of_hyperbolic_range_eV": null, "absorption_of_a_small_sphere_in_water_um2_per_um3": {"400 to 700 nm": 14, "700 to 1350 nm": 4.0}, "mean_interband_ε2_from_800_to_2500_nm": 38}, "ground_state": {"method": "r²SCAN", "program": "dft", "energy_above_hull_meV_per_atom": 132, "magnetic_order": "antiferromagnetic"}, "notes_on_the_results": {"notes": ["The free electrons' plasma energy is 2.83 eV (3.2 along a, 3.2 along b and 1.9 along c). The plasmon is given for light polarised in the direction in which the crystal conducts best. That polarisation's ε₁ first rises through zero at 0.60 eV, but with an ε₂ of 53 that is too damped to count as a plasmon. The lowest zero that is sharp, or has little loss, is the plasmon at 20.92 eV.", "For light polarised in the direction in which the crystal conducts best, the ε₂ of the transitions between bands is already over 1 at 0.3 eV, the lowest energy that is looked at, so no onset is given. A clear window, in which it stays under 1 just above the plasmon, is looked for only where the plasmon lies under 5 eV.", "At 633 nm, by axis, ε is −1.7 + 24i along a, −1.7 + 24i along b and 4.3 + 29i along c.", "The absorption of a small sphere of it in water has no strong, clear peak between 0.5 and 5 eV, but rises to 51 μm² per μm³ by 5 eV. The sphere's plasmon needs ε₁ near −3.5 and a small ε₂.", "From 4.14 eV to 4.88 eV, ε₁ is negative for one polarisation and positive for another, and that is the widest of several such stretches. But to count as hyperbolic it has to be larger in size than ε₂ in both, and no such range is 0.05 eV wide. Within that stretch it comes nearest at 4.67 eV, where ε is −1.0 + 10i along c and 1.1 + 11i along b.", "The order of its spins splits polarisations that the structure makes alike, so its contrast between polarisations and any hyperbolic range may owe something to that order, and aren't given as values.", "The remaining notes are on the crystal's structure and ground state.", "In its magnetic order, a distortion strains the crystal by up to 0.2% and shifts atoms by up to 0.04 Å, which is averaged out in the structure that is given."]}, "run_times": {"this_property": ["r²SCAN single point with independent-particle optics (8 atoms, 864 k-points, 62 empty bands, spin-polarised): 62 min on 4 vCPUs (Intel Xeon)."]}}